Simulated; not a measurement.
{"what": "The least recoil energy that knocks O off a surface, as in sputtering and in the ion step of plasma atomic layer etching", "surface": "a rearranged form of fluorinated β-Ga₂O₃(010), with terminal F and bridging F", "kick": "It's given to the O atom, along the outward normal.", "series": "Other records change the material, its ending, the modifier, its coverage, the kicked atoms or the angle.", "method": "Born–Oppenheimer molecular dynamics in plane-wave PAW DFT, with r²SCAN in VASP, a cutoff of 400 eV and no dipole correction. It has Γ alone, Gaussian smearing of 0.08 eV, whose free energy it follows, and the PAW files F, Ga_d and O.", "search": "The kicked atoms are given one common velocity, and the rest start still, at 0 K. Velocity Verlet moves them on VASP's forces, with no thermostat and a time step that keeps each move under about 0.1 Å. As bonds stretch, the electrons are solved again from spin-polarised starts, and a lower state is taken. A trial near the threshold then goes back to about where that state became the lower. The energy that it still gains is added to the outward motion of the kicked atoms and their ligands. A trial ends once the leading atom has turned back, or has come clear, with whatever it carries, by 2.5 Å more than the covalent radii's sum and at least 4 Å, or by 0.8 Å less once it's over the whole slab and pulled by under 0.2 eV/Å. One that does neither in 1.6 ps or 700 steps, or that nears the slab's next image, counts as not leaving. One that is clear counts as leaving if it has energy to spare. That is its kinetic energy along the normal, less the binding that remains and the numerical drift of the total energy, of which a hot molecule, or one with atoms that weren't kicked, is charged only its rise's share. The binding comes from the slab and the fragment calculated apart, each neutral and as it stands. Kicks are tried until one that takes it off and one that doesn't lie within 6%. That assumes that a stronger kick never does less, which can fail where the atom runs into others or can take them with it. Where that seemed likely, a weaker kick was tried too.", "limits": "This is one site and one direction, and counts only the first flight. What leaves is taken to be neutral, and the electrons stay in their lowest state that was found. Their total spin is free to change, which a real flight may be too quick for, and would then cost more. There are no vibrations, which would spread the threshold, and no spin–orbit coupling, which would lower it for a heavy open-shell atom. It isn't the ion energy at which sputtering begins, since an ion passes on only part of its energy, and that has to be turned outwards.", "check_against_measurements": "Three thresholds in r²SCAN were checked against electron-beam damage. A threshold's largest part is the energy to free an atom, which was checked by 24 elements' cohesive energies, without zero-point or spin–orbit terms. In r²SCAN those are a mean of 0.36 eV (6%) off, and the differences between elements 0.51 eV (25%), of which 94% have the right sign. The three thresholds meet the marks that were set beforehand, and those differences miss theirs, of 20%. Neither check has a surface of this sort, so it's unchecked.", "slab": "Ga₄₈F₃₂O₅₆, over 137 Å². The slab was cut from the bulk crystal, with 6 planes, of which the lowest 2 are held. Some of the top layer's O were each exchanged for two F, at places that were sought with the learned potential PET-MAD and ranked in r²SCAN+rVV10. Its back has the same ending, which is held too. All that, and any count in its name, describes the surface as it was first made. A further search with nothing added, on learned potentials and then in DFT, found a rearranged form, which is the start here. Its energy against the first, in eV a cell, is -0.71 in r²SCAN+rVV10, -0.22 in RPBE and -0.39 in rev-vdW-DF2. Back bonds broken: 4 Ga–O and 4 Ga–F. New ones: 7 Ga–O and 4 Ga–F. A real surface needn't have this form. Its lattice is r²SCAN+rVV10's, from our DFT code. Its free atoms were relaxed in r²SCAN in VASP, to a largest force of 0.04 eV/Å.", "threshold_in_r²SCAN": {"eV": 11.3, "between_eV": [11.28, 11.9], "found": "where the spare energy vanishes, by interpolation", "the_O_leaves_just_above_it_as": "O", "ratio_to_the_frozen_removal_energy": 1.36}, "the_kicked_atoms": {"about": "In r²SCAN, before the kick. Bonds are judged by distance, up to 1.25 times the covalent radii's sum, but none is counted between a compound's cations, and only one for an H on a non-metal. Bader's charges scatter by about 0.1 e between like atoms.", "kicked_mass_Da": 16.0, "depth_of_the_O_under_the_highest_atom_Å": 3.01, "bonds_to_the_rest_Å": {"O–Ga": [1.88, 1.96, 1.96, 2.23]}, "in_the_way": "Going straight, a kicked O would pass 1.46 Å from Ga 113. They're 1.95 Å apart at rest, and their covalent radii sum to 1.88. So it probably has to squeeze past, and the threshold may not be a measure of its bonds alone.", "Bader_charges_e": {"the_kicked_O": -1.3, "mean_of_the_atoms_that_hold_it": {"Ga": 1.99}}, "the_slab's_gap_on_these_k_points_eV": 3.38}, "frozen_removal_energy": {"about": "The energy to take the kicked atoms far away with every atom frozen, theirs and the slab's, as single points on the r²SCAN structure. The slab and the free atoms are each neutral, and each the lowest that a few starting spins led to. The other methods start from r²SCAN's electronic states, and only rVV10 has long-range dispersion. Nothing relaxes, so it's more than a desorption energy.", "eV": {"r²SCAN": 8.29, "r²SCAN+rVV10": 8.41, "PBEsol": 8.37, "RPBE": 7.26, "HSE06": 8.0}, "the_methods": "agree that it costs energy", "spread_eV": 1.15, "spread_%_of_r²SCAN's": 13.9, "moments_in_r²SCAN_μB": {"free O": 2, "the slab that is left": 0.0}}, "trials_in_r²SCAN": [{"kick_eV": 11.28, "outcome": "O comes clear, but would fall back", "after_fs": 235, "steps_calculated": 103, "highest_rise_Å": 6.01, "kinetic_energy_along_the_normal_eV": 0.13, "binding_that_remains_eV": 0.02, "spare_eV": -0.01, "gained_by_changes_of_spin_state_eV": 0.08, "drift_of_the_total_energy_%_of_the_kick": 1.0}, {"kick_eV": 11.9, "outcome": "O leaves", "after_fs": 90, "steps_calculated": 61, "highest_rise_Å": 4.55, "kinetic_energy_along_the_normal_eV": 0.94, "binding_that_remains_eV": 0.11, "spare_eV": 0.71, "gained_by_changes_of_spin_state_eV": 0.02, "drift_of_the_total_energy_%_of_the_kick": 1.0}], "the_slowest_flight_that_left": {"about": "In r²SCAN, after the kick of 11.9 eV. The rise, the kinetic energy and the pull are along the normal, for the centre of mass of the kicked atoms with any ligands that hung on them, less any that have broken away. Their moment is that within the PAW spheres, which hold only part of it.", "columns": ["fs", "rise_Å", "kinetic_energy_eV", "the_cell's_potential_energy_eV", "pull_back_eV_per_Å", "moment_μB"], "rows": [[4.58, 0.54, 10.41, 1.44, 5.67, 0.0], [9.69, 1.06, 6.99, 3.62, 6.12, 0.0], [15.37, 1.53, 4.44, 4.84, 5.29, 0.0], [23.47, 2.03, 2.39, 7.31, 2.23, 1.12], [34.0, 2.52, 1.45, 8.73, 1.01, 1.4], [47.88, 3.06, 1.16, 8.96, 0.18, 1.43], [62.15, 3.59, 1.07, 8.82, 0.21, 1.52], [74.59, 4.03, 1.0, 8.96, 0.14, 1.56], [89.99, 4.55, 0.94, 9.55, 0.12, 1.57]], "hardest_pull_eV_per_Å": 6.96, "at_a_rise_of_Å": 0.8, "as_O_comes_clear": {"angle_from_the_normal_deg": 13, "kinetic_energy_of_its_sideways_motion_eV": 0.05, "kinetic_energy_of_the_slab_eV": 1.48, "largest_move_of_an_atom_of_the_slab_Å": 1.43}}, "least_energy_of_a_particle_that_could_give_the_kick": {"about": "By the kinematics of one elastic head-on collision, from the r²SCAN threshold. They hold only for one direct hit from behind the atom, as by an electron that has crossed a thin foil, and aren't thresholds for a plasma's ions.", "an_ion_eV": {"He": 17.6, "Ne": 11.4, "Ar": 13.8, "Kr": 21.0, "Xe": 29.1}, "an_electron_keV": 76.6}, "tests_of_the_method": {"The frozen removal energy in r²SCAN on a shifted 2×2 mesh": {"eV": 8.4, "difference_eV": 0.11, "difference_%": 1.4}}, "structure": {"about": "In Å, with atoms counted from 0.", "cell": [[11.595, 0.0, 0.0], [-2.913, 11.854, 0.0], [0.0, 0.0, 24.6]], "symbols": ["F", "F", "F", "F", "F", "F", "F", "F", "Ga", "Ga", "Ga", "Ga", "F", "F", "F", "F", "Ga", "Ga", "Ga", "Ga", "O", "O", "O", "O", "F", "F", "F", "F", "O", "O", "O", "O", "O", "O", "O", "O", "Ga", "Ga", "Ga", "Ga", "Ga", "Ga", "Ga", "Ga", "O", "O", "O", "O", "O", "O", "Ga", "Ga", "O", "O", "O", "O", "Ga", "Ga", "Ga", "Ga", "O", "O", "O", "Ga", "Ga", "O", "O", "O", "O", "Ga", "Ga", "Ga", "Ga", "O", "O", "O", "O", "Ga", "Ga", "F", "F", "Ga", "Ga", "O", "O", "Ga", "Ga", "O", "O", "O", "O", "Ga", "Ga", "Ga", "Ga", "O", "O", "O", "Ga", "Ga", "O", "O", "O", "O", "Ga", "Ga", "Ga", "Ga", "O", "O", "O", "O", "O", "Ga", "Ga", "Ga", "Ga", "O", "O", "O", "O", "F", "F", "O", "F", "F", "F", "F", "F", "F", "F", "F", "F", "F", "F", "F"], "positions": [[8.244, 10.016, 2.0], [0.421, 1.846, 2.002], [6.208, 1.847, 2.006], [2.45, 10.017, 2.001], [1.438, 5.93, 2.186], [7.235, 5.93, 2.186], [10.134, 5.93, 2.371], [4.337, 5.929, 2.371], [0.072, 5.023, 3.224], [8.6, 6.838, 3.224], [2.802, 6.839, 3.224], [5.868, 5.022, 3.224], [7.126, 11.844, 3.573], [1.545, 0.019, 3.572], [7.342, 0.02, 3.572], [1.327, 11.842, 3.574], [7.489, 9.884, 3.566], [1.18, 1.976, 3.566], [6.975, 1.976, 3.567], [1.692, 9.885, 3.566], [7.253, 3.825, 3.608], [1.418, 8.035, 3.608], [7.216, 8.034, 3.609], [1.456, 3.826, 3.609], [10.237, 3.793, 3.646], [-1.565, 8.067, 3.646], [4.232, 8.066, 3.645], [4.438, 3.794, 3.647], [0.161, 9.838, 4.921], [5.959, 9.839, 4.92], [8.508, 2.022, 4.923], [2.711, 2.022, 4.922], [0.003, 5.939, 4.832], [8.669, 5.922, 4.832], [5.8, 5.938, 4.832], [2.871, 5.923, 4.832], [-0.009, 7.841, 4.893], [8.68, 4.019, 4.893], [5.79, 7.84, 4.894], [2.882, 4.02, 4.894], [-1.396, 10.79, 5.053], [10.066, 1.071, 5.054], [4.402, 10.79, 5.053], [4.268, 1.071, 5.055], [8.567, 10.038, 5.085], [0.104, 1.822, 5.086], [5.9, 1.823, 5.087], [2.77, 10.037, 5.085], [-1.284, 7.899, 6.393], [9.956, 3.969, 6.386], [-0.033, 4.853, 6.335], [8.695, 7.009, 6.336], [-1.368, 11.777, 6.615], [10.062, 0.063, 6.605], [1.333, 8.006, 6.491], [7.336, 3.865, 6.479], [1.35, 1.843, 6.538], [7.344, 9.995, 6.574], [5.687, 7.768, 8.023], [3.004, 4.084, 7.931], [8.573, 2.083, 7.972], [0.124, 9.753, 8.054], [2.832, 5.993, 7.915], [4.342, 1.079, 8.17], [4.342, 10.813, 8.142], [5.929, 1.969, 8.044], [2.756, 9.907, 7.999], [4.354, 7.909, 9.489], [4.259, 4.006, 9.422], [5.846, 4.939, 9.543], [2.859, 6.887, 9.513], [7.187, 2.024, 9.479], [1.603, 9.828, 9.49], [7.232, 0.067, 9.639], [1.39, 11.797, 9.676], [7.426, 3.947, 9.538], [1.285, 7.904, 9.636], [4.472, 8.916, 11.103], [3.26, 3.783, 10.985], [5.796, 5.848, 11.043], [2.776, 5.76, 10.947], [5.832, -0.061, 11.112], [5.816, 11.975, 11.094], [-7.053, 7.87, 6.427], [4.151, 3.983, 6.391], [-5.836, 4.876, 6.363], [2.926, 7.012, 6.349], [-7.181, 11.813, 6.584], [4.256, 0.064, 6.606], [-4.46, 8.015, 6.467], [1.539, 3.849, 6.478], [-4.454, 1.87, 6.541], [1.528, 10.009, 6.534], [-0.137, 7.774, 7.918], [-2.806, 4.091, 7.921], [2.779, 2.074, 7.976], [-5.71, 9.792, 8.007], [-2.914, 5.993, 7.897], [-1.458, 1.078, 8.169], [-1.461, 10.76, 8.179], [0.15, 1.941, 8.047], [-3.069, 9.92, 8.092], [-1.33, 7.82, 9.488], [-1.546, 3.966, 9.406], [0.03, 4.842, 9.43], [-2.974, 6.985, 9.457], [1.401, 2.031, 9.472], [-4.392, 9.8, 9.549], [1.473, 0.012, 9.698], [-4.329, 11.831, 9.683], [1.617, 3.942, 9.488], [-4.502, 7.928, 9.399], [-5.717, 10.063, 10.901], [-0.171, 7.842, 10.939], [-2.637, 3.784, 10.937], [0.026, -0.03, 11.078], [0.011, 12.032, 11.074], [0.041, 5.875, 7.904], [2.722, 2.004, 10.826], [5.819, 5.863, 7.938], [5.597, 13.823, 10.833], [-1.428, 11.75, 12.277], [-1.912, 3.994, 12.508], [2.89, 9.937, 10.872], [0.038, 1.881, 10.858], [0.034, 5.896, 10.94], [-0.387, 7.965, 12.648], [4.338, 0.034, 12.296], [3.832, 3.931, 12.62], [4.342, 11.861, 12.336], [5.774, 1.844, 10.85], [7.306, 11.964, 12.309], [0.098, 9.905, 10.839], [-2.965, 9.932, 10.888], [-2.892, 5.844, 10.884], [4.192, 7.907, 12.493]], "held_atoms": [0, 1, 2, 3, 4, 5, 6, 7, 8, 9, 10, 11, 12, 13, 14, 15, 16, 17, 18, 19, 20, 21, 22, 23, 24, 25, 26, 27, 28, 29, 30, 31, 32, 33, 34, 35, 36, 37, 38, 39, 40, 41, 42, 43, 44, 45, 46, 47], "kicked_atoms": [76], "direction_of_the_kick": [0, 0, 1], "moves_of_over_0.2_Å_by_the_end_of_the_trial_at_11.9_eV": {"O 62": [0.0, 0.09, 0.19], "Ga 70": [-0.36, 0.3, 0.21], "Ga 72": [0.01, -0.17, 0.12], "O 76": [1.61, -0.29, 4.55], "Ga 113": [-0.21, -0.07, 0.36], "O 123": [0.01, -0.04, 0.24], "F 126": [-0.81, 0.09, 0.16], "F 132": [0.06, -0.28, 0.21], "F 135": [1.37, 0.4, 0.02]}}, "run_times": ["r²SCAN relaxation in VASP (136 atoms): 2,254 s on 32 vCPUs (AMD EPYC).", "single point in VASP (r²SCAN), 6 runs (135 to 136 atoms): 112 to 913 s each on 32 vCPUs (AMD EPYC, Intel Xeon).", "single points of a free atom or molecule in VASP, in several spin states (r²SCAN) (1 atoms): 37 s on 16 vCPUs (AMD EPYC).", "a leg of a r²SCAN trajectory in VASP, 8 runs (136 atoms): 2,107 to 5,783 s each on 32 vCPUs (AMD EPYC, Intel Xeon).", "single points in VASP (r²SCAN, r²SCAN+rVV10, PBEsol, RPBE), 2 runs (135 to 136 atoms): 238 to 411 s each on 32 vCPUs (AMD EPYC).", "single points of a free atom or molecule in VASP, in several spin states (r²SCAN, r²SCAN+rVV10, PBEsol, RPBE) (1 atoms): 45 s on 16 vCPUs (AMD EPYC).", "r²SCAN single point in VASP, with Bader's charges by critic2 (136 atoms): 145 s on 32 vCPUs (AMD EPYC).", "single points in VASP (r²SCAN, HSE06), 2 runs (135 to 136 atoms): 1,221 to 1,462 s each on 32 vCPUs (Intel Xeon).", "single points of a free atom or molecule in VASP, in several spin states (r²SCAN, HSE06) (1 atoms): 55 s on 16 vCPUs (AMD EPYC)."]}